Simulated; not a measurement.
{"series": "O on Sb's site in AlSb, at each charge, as a scatterer of heat", "what_changes": "the charge", "about": "These values are gathered from the members' own records, and the series may have further members that aren't given here. A pair of members is compared in the methods that have both. The methods disagree on it if two put it in opposite orders, each by more than any stated margin, and it's otherwise too close to tell if one is within that margin. Signs are counted likewise. A percentage is null where the mean size is within the margin. Agreement between methods doesn't show that they're right.", "quantities": [{"quantity": "the thermal resistivity that 1e20 defects per cm³ add at 300 K, in m K/kW", "methods_and_checks": ["Each value is from VASP's force constants in that method, our T-matrix for one defect, and phono3py's Boltzmann equation, with our own sum over the three lowest branches. HSE06 and PBEsol take part of their force constants from r²SCAN, so the three aren't independent. Scattering by free carriers is left out, and for dopants that give them the measured added resistivity is typically four times r²SCAN's. For other impurities r²SCAN's is typically off by a factor of 1.6, either way. Both missed our pass mark of 1.5. Defects nearly always lower the conductivity, so the tally of signs says little here."]}, {"quantity": "the fall in the conductivity, as a mean over directions, at 300 K with 1e20 defects per cm³, in per cent", "methods_and_checks": ["Each value is from VASP's force constants in that method, our T-matrix for one defect, and phono3py's Boltzmann equation, with our own sum over the three lowest branches. HSE06 and PBEsol take part of their force constants from r²SCAN, so the three aren't independent. Scattering by free carriers is left out, and for dopants that give them the measured added resistivity is typically four times r²SCAN's. For other impurities r²SCAN's is typically off by a factor of 1.6, either way. Both missed our pass mark of 1.5. Defects nearly always lower the conductivity, so the tally of signs says little here."]}, {"quantity": "the guest's mean stiffness against being moved alone, as a change in per cent from that of the atom that it replaces", "methods_and_checks": ["Each value is from VASP's force constants in that method, our T-matrix for one defect, and phono3py's Boltzmann equation, with our own sum over the three lowest branches. HSE06 and PBEsol take part of their force constants from r²SCAN, so the three aren't independent. Scattering by free carriers is left out, and for dopants that give them the measured added resistivity is typically four times r²SCAN's. For other impurities r²SCAN's is typically off by a factor of 1.6, either way. Both missed our pass mark of 1.5."]}]}